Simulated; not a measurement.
{"formula": "Sr2MgP2", "space_group": "Cmc2_1", "property": "spontaneous polarisation and its reversal", "method": {"name": "r²SCAN+rVV10, by the Berry phase along a path from a relaxed non-polar structure, at 0 K", "program": "The DFT code, with our own scripts for that structure, the path, the branch and the barrier", "known_error": "In our tests on 22 ferroelectric phases, the polarisation at 0 K was typically 28% from the one measured at finite temperature and usually too high, by half or more in all five with barriers under 5 meV per atom. At worst it was 6.6 times the measured one in SrBi₂Ta₂O₉ and 3.5 times in Sn₂P₂S₆, or 1.9 and 2.3 times other published values, which we took up only after seeing those misses. No measurement tests the barrier or the field."}, "notes": ["The polarisation by this route is the change from the reference, a non-polar structure halfway to the reversed crystal, on the one branch that the Berry phase follows over 7 points of a path from there to the crystal, which are interpolated and not relaxed. It is the charge that this route carries, and one that moves other atoms, or turns whole molecules, can give another size or the opposite sign.", "The reference was relaxed with its symmetry held, and is given with its own axes, origin and order of sites.", "The shifts of the crystal's sites run from the reference to the crystal, and are measured from the mean of the P atoms.", "The reference is the top of the path. Another route could be easier.", "The ideal field comes from the path's steepest slope of the energy against the polarisation, with the whole crystal turning over at once. Real crystals switch at far lower fields, by moving the walls between domains, if they don't break down first.", "Of five far references that were found, DFT was given only the two that a learned potential, PET-OMat, chose after relaxing each itself. No value here is the potential's.", "References were sought only in the crystal's primitive cell. An antipolar order that needs a larger cell wasn't tried, and could lie far lower, even below the crystal.", "The remaining notes are on the crystal's structure and ground state.", "The gap in r²SCAN+rVV10 is typically 20 to 30% too narrow, by our tests."], "caution": "Some of these results are doubtful; see the notes after them.", "values": {"spontaneous_polarisation_μC_per_cm2": null, "switching_barrier_upper_bound_meV_per_atom": 104, "polar_well_depth_upper_bound_meV_per_atom": 104, "ideal_switching_field_upper_bound_MV_per_cm": 99.0, "polarisation_by_this_route_μC_per_cm2": 11.4, "its_components_along_the_axes_μC_per_cm2": {"c": -11.4}, "quanta_between_branches_μC_per_cm2": {"c": 45.3}, "shifts_along_the_polarisation_Å": {"Sr1": 0.11, "Sr2": -0.53, "Mg": 0.88, "P1": 0.26, "P2": -0.26}, "reference_band_gap_eV": 0.58, "reference_energy_above_the_crystal_meV_per_atom": 104, "reference_structure": {"space_group": "Cmcm", "cell": {"a": 4.457, "b": 16.716, "c": 7.1}, "sites": [["Sr", "4a", 0, 0, 0], ["Sr", "4c", 0, 0.1968, 0.25], ["Mg", "4c", 0, 0.4017, 0.25], ["P", "4c", 0, 0.5613, 0.25], ["P", "4c", 0, 0.8326, 0.25]]}}, "structure": {"cell": {"a": 4.321, "b": 16.373, "c": 7.532}, "sites": [["Sr", "4a", 0, 0.0386, 0], ["Sr", "4a", 0, 0.2038, 0.3342], ["Mg", "4a", 0, 0.4052, 0.1474], ["P", "4a", 0, 0.1706, 0.7289], ["P", "4a", 0, 0.4415, 0.7992]], "relaxed_in": "r²SCAN+rVV10", "starting_structure": "a calculated one, made by putting other elements into a structure from the Materials Project or the Crystallography Open Database and relaxing it with the learned potential PET-OMat"}, "ground_state": {"method": "r²SCAN+rVV10", "program": "dft", "energy_above_hull_meV_per_atom": 0, "magnetic_order": "none"}, "notes_on_the_results": {"notes": ["The polarisation is given as this route's and not as the crystal's, since the route carries so little charge for its barrier that a field is unlikely to drive it.", "The path has a gap at every point that was calculated.", "The search went on to far references, which take a large shear, or a shift of over 1.2 Å for some atom or 0.56 Å as a root mean square. Their paths' values are printed only for comparison, since a real crystal may well not switch by so long a route.", "A far one, in space group P2_1/c, lies 274 meV per atom above the crystal. Its unrelaxed path's barrier is 274 meV per atom, and it carries 11.4 μC/cm².", "A far one, in space group P2_1/c, lies 275 meV per atom above the crystal. Its unrelaxed path's barrier is 325 meV per atom, and it carries 79.2 μC/cm²."]}, "run_times": {"this_property": ["r²SCAN+rVV10 relaxation (10 atoms, 40 k-points, 6 steps): 14 s on 4 vCPUs (AMD EPYC).", "r²SCAN+rVV10 relaxation, 5 runs (10 atoms): from 6 s (32 k-points, 2 steps) to 11 s (45 k-points, 7 steps) on 16 vCPUs (AMD EPYC), summing to 43 s.", "r²SCAN+rVV10 single point (10 atoms, 160 k-points): 14 s on 4 vCPUs (AMD EPYC).", "r²SCAN+rVV10 single point, 2 runs (10 atoms, 144 k-points): 8 to 9 s each on 16 vCPUs (AMD EPYC).", "r²SCAN+rVV10 single point with band energies, 4 runs (10 atoms): from 7 s (32 k-points, bands at 43 k-points) to 12 s (84 k-points, bands at 148 k-points) on 16 vCPUs (AMD EPYC), summing to 39 s.", "r²SCAN+rVV10 single point with band energies, 3 runs (10 atoms): from 10 s (32 k-points, bands at 10 k-points) to 15 s (120 k-points, bands at 8 k-points) on 4 vCPUs (AMD EPYC), summing to 37 s.", "r²SCAN+rVV10 single point with Berry-phase polarisation, 27 runs (10 atoms, 320 k-points): 8 to 17 s each on 16 vCPUs (AMD EPYC), summing to 5.8 min.", "The learned potential PET-OMat, screening of polarisation-switching paths (10 atoms, 5 paths): 19 s on 4 vCPUs (Intel Xeon).", "Together these used 2.1 vCPU-hours."]}}